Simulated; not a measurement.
{"formula": "Ca2Pd4Ge3Sb", "space_group": "P-4m2", "property": "Mössbauer parameters", "of": {"nucleus": "121Sb"}, "method": {"name": "r²SCAN", "program": "dft", "known_error": "In our tests its isomer shifts missed 16 measured ones by 0.5 mm/s on average, and its quadrupole couplings missed 83 measured ones of various elements, three of them Sb's, by 10% in the median."}, "notes": ["The parameters are for atoms at rest. Velocities are for the γ ray of 37.13 keV. The coupling is eQVzz, for the ground level's tabulated quadrupole moment Q of −543 mb (Stone, IAEA, INDC(NDS)-0833, 2021).", "The isomer shift is against InSb, from the density at the nucleus by a straight line that is fitted to the measured shifts of 16 sites. In our tests that line put InSb itself at +0.47 mm/s, and not at zero. How well it ranks similar crystals hasn't been tested.", "Spin–orbit coupling is left out, which can move the gradients at and beside Sb. In our tests it moved some heavy elements' by next to nothing, and Bi's in Bi₂Se₃ by over half."], "values": {"sites": {"Sb": {"isomer_shift_mm_per_s": 0.27, "quadrupole_coupling_mm_per_s": 7.44, "Vzz_1e21_V_per_m2": -17.0, "asymmetry": 0, "Vzz_axis": "along c"}}}, "structure": {"cell": {"a": 4.37, "c": 10.364}, "sites": [["Ca", "2g", 0, 0.5, 0.2409], ["Pd", "1a", 0, 0, 0], ["Pd", "1b", 0.5, 0.5, 0], ["Pd", "2g", 0, 0.5, 0.645], ["Ge", "1c", 0.5, 0.5, 0.5], ["Ge", "2g", 0, 0.5, 0.8811], ["Sb", "1d", 0, 0, 0.5]], "relaxed_in": "r²SCAN", "starting_structure": "a calculated one from the Alexandria database"}, "ground_state": {"method": "r²SCAN", "program": "dft", "energy_above_hull_meV_per_atom": 59, "magnetic_order": "none"}, "notes_on_the_results": {"notes": ["By Löwdin's projections, Sb's valence shell holds 1.58 s and 3.42 p electrons, of which the p orbital along the axis of Vzz holds 1.31 electrons, and the two across it 1.06 each on average. These counts move charge from anions to cations, so they compare only between sites with like neighbours, and to about 0.03 electron. In our tests such counts followed large changes of a gradient, but not always those of about 10%. In a few test crystals an s electron was worth about −19 mm/s of shift, and a p electron +1."]}, "run_times": {"this_property": ["r²SCAN single point with electric field gradients, 2 runs (10 atoms): 18 s (968 k-points) and 27 s (1,960 k-points) on 16 vCPUs (AMD EPYC).", "r²SCAN single point (10 atoms, 432 k-points): 51 s on 4 vCPUs (AMD EPYC).", "Together these used 15 vCPU-minutes."]}}